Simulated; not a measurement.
{"material": "Ru₂Si on CdSe(0001)", "family": "semiconductors under one contact", "design": {"semiconductor": "CdSe", "face": "(0001)", "contact": "Ru2Si"}, "name": "Ru₂Si on CdSe(0001)", "semiconductor": "CdSe", "semiconductor_face": "(0001)", "contact": "Ru2Si", "contact_structure": "Co₂Si type", "contact_space_group": "Pnma", "spin": "none, so any magnetic order is left out", "terminating_element": null, "segregated_element": null, "method": "Periodic cells of alternating semiconductor and contact, each with two interfaces and its own orientation of the contact, which takes the strain. The learned potential PET-MAD chose each cell's endings and arrangement. Our DFT code then relaxed all but the semiconductor's middle in r²SCAN (PAW, 480 eV). A barrier joins r²SCAN's Fermi level to the bulk's HSE06 band edges through the electrostatic potential in that middle, with spin–orbit coupling in the valence edge. It is the named face's, and the interface energy is the mean of that face's and the opposite one's. The interface energy is against the bulk semiconductor and the strained contact, whose strain energy is the learned potential's, at the chemical potentials given, which are in the middle of any range that is left free, and against the pure element for any added atoms. That with no reservoir has each cell at the potentials that favour it least, of those that the two crystals allow. A relaxation has settled once its forces are under 0.12 eV/Å and the next step promises under 0.03 eV, or once they are under 0.35 eV/Å and two steps have gained under 0.03 eV.", "check_against_measurements": {"summary": "The calculated electron barriers were compared with 84 published values, for cleanly laid metals and a few silicides on 16 semiconductors, and their difference between two semiconductors under one contact was 0.42 eV off (root mean square), or 0.38 eV without two partly finished cases. Diamond, SiC, GaN and ZnO were then set aside, as their barriers had been 0.6 to 1.2 eV off in separate checks of changing the contact, and on the other eleven it was 0.30 eV off, against 0.58 eV for predicting none, with barriers that were 0.16 eV too low on average, and nearly 0.4 eV on ZnS, ZnTe and CdTe. The difference between two contacts on one III–V crystal was worse than predicting none, and so was that between two nitrides or other such compounds on Si or Ge. On Ge, counting a later comparison, six of the seven contacts that were calculated under 0.35 eV measure 0.49 to 0.60. The ordered alloys, InAs, GaSb, AlSb, AlP, BP, BAs, BeTe, CdSe, the polar faces of CdS, compound contacts on any of these but Si and Ge, hole barriers, interface energies and the effect of changing the face are unchecked.", "properties": {"electron barrier": {"bar": "missed, with an error in a change of 0.42 eV, against a bar of 0.40 and 1.50 for predicting no change, once two partly finished cases are counted", "least_change_taken_as_resolved": "0.45 eV"}}, "failed": {"a barrier's change between two contacts on one III–V crystal": "an error in a change of 0.22 eV, against a bar of 0.40 and 0.17 for predicting no change", "a barrier's change between two nitrides or other such compounds on Si or Ge": "an error in a change of 0.36 eV, against a bar of 0.40 and 0.26 for predicting no change"}}, "notes": ["with one cell, the barrier is that of the arrangement found, and another search could give a different one", "on this polar face the barrier is rough, as the potential's slope in the semiconductor's middle is followed in a straight line to the face", "every interface is clean and at 0 K; the search lets the outer 3 to 4 Å of each crystal mix, which for a reactive metal can take up most or all of the contact, as that may be only 11 Å thick", "the search is short and can miss the lowest arrangement, and the barriers have no image lowering or band bending", "the k-mesh is shifted to leave out the zone's centre, so states at a band's very edge aren't sampled; a negative barrier means that the Fermi level lies in the band, and its size is rough", "VASP supplied the band edges' small steps from the k-mesh to the true extrema, and the spin–orbit shift", "the search could add or remove outer atoms, so the element that meets the contact needn't be the one that usually ends this face"], "caution": "Some of these results are doubtful; see the notes after them.", "electron_barrier_eV": -0.37, "hole_barrier_eV": 1.79, "hse06_band_gap_eV": 1.41, "interface_energy_J_per_m2": 1.22, "interface_energy_with_no_reservoir_J_per_m2": 1.84, "values_are": "means over the cells", "cells_without_a_result": 0, "barrier_standard_error_eV": 0.14, "barrier_standard_error_is": "from the 0.14 eV by which such a contact's cells usually scatter", "chemical_potentials_against_the_elements_eV": {"Cd": -0.76, "Se": -0.76, "Ru": -0.3, "Si": -0.6}, "cells": [{"contact_face": "(001)", "contact_strains_percent": [3.2, -6.0], "area_angstrom2": 81.8, "formula": "Cd34Ru72Se40Si39", "electron_barrier_eV": -0.37, "hole_barrier_eV": 1.79, "interface_energy_J_per_m2": 1.22, "rough_electron_barrier_at_the_opposite_face_eV": 0.28, "depth_of_the_deepest_atom_whose_bonding_differs_from_the_bulks_angstrom": 3.5, "k_mesh": [4, 4, 1], "largest_force_eV_per_angstrom": 0.077, "relaxation_settled": true, "thickest_mixed_layer_angstrom": 0.0, "contact_atoms": 111, "contact_atoms_over_3.6_angstrom_from_the_semiconductors": 79, "structure_from_the_learned_potential": {"lattice_angstrom": [[0.0, 7.528, 0.0], [-10.865, -3.764, 0.0], [-1.925, -1.883, 43.557]], "species": ["Ru", "Ru", "Ru", "Ru", "Ru", "Ru", "Ru", "Ru", "Si", "Si", "Si", "Si", "Ru", "Ru", "Ru", "Ru", "Ru", "Ru", "Si", "Ru", "Ru", "Si", "Si", "Si", "Se", "Se", "Cd", "Cd", "Se", "Se", "Cd", "Cd", "Se", "Se", "Se", "Se", "Se", "Cd", "Cd", "Cd", "Cd", "Cd", "Se", "Se", "Se", "Se", "Se", "Cd", "Cd", "Cd", "Cd", "Cd", "Se", "Se", "Se", "Se", "Se", "Cd", "Cd", "Cd", "Cd", "Cd", "Se", "Se", "Se", "Se", "Se", "Cd", "Cd", "Cd", "Cd", "Cd", "Se", "Se", "Se", "Se", "Se", "Cd", "Cd", "Cd", "Cd", "Cd", "Se", "Se", "Se", "Se", "Se", "Cd", "Cd", "Cd", "Cd", "Cd", "Se", "Se", "Se", "Se", "Se", "Se", "Si", "Si", "Si", "Ru", "Ru", "Ru", "Ru", "Ru", "Ru", "Ru", "Ru", "Si", "Si", "Si", "Si", "Ru", "Ru", "Ru", "Ru", "Ru", "Ru", "Ru", "Ru", "Si", "Si", "Si", "Si", "Ru", "Ru", "Ru", "Ru", "Ru", "Ru", "Ru", "Ru", "Si", "Si", "Si", "Si", "Ru", "Ru", "Ru", "Ru", "Ru", "Ru", "Ru", "Ru", "Si", "Si", "Si", "Si", "Ru", "Ru", "Ru", "Ru", "Ru", "Ru", "Ru", "Ru", "Si", "Si", "Si", "Si", "Ru", "Ru", "Ru", "Ru", "Ru", "Ru", "Ru", "Ru", "Si", "Si", "Si", "Si", "Ru", "Ru", "Ru", "Ru", "Ru", "Ru", "Ru", "Ru", "Si", "Si", "Si", "Si"], "cartesian_positions_angstrom": [[-9.338, 2.6, -16.622], [-3.968, 5.94, -16.629], [-9.34, -1.826, -16.604], [-3.928, 2.346, -16.579], [-6.65, 2.118, -16.246], [-1.221, 6.092, -16.126], [-6.7, -1.33, -16.24], [-1.241, 2.252, -16.02], [-10.8, -3.368, -15.491], [-5.404, 4.15, -15.618], [-5.333, 0.385, -15.295], [-0.293, 4.179, -14.997], [-8.805, 0.398, -15.16], [-7.807, 4.109, -14.711], [-2.804, 4.28, -14.672], [-3.084, 0.307, -14.75], [-5.045, 5.786, -14.017], [-10.071, 2.582, -13.896], [-7.56, -1.181, -13.994], [-9.968, -1.889, -13.921], [-5.012, 2.534, -13.946], [-7.404, 1.886, -14.014], [-2.234, 2.21, -13.841], [-1.692, 6.212, -13.796], [-8.758, 4.118, -12.479], [-3.849, 4.329, -12.489], [-4.062, 0.396, -12.164], [-9.646, 0.427, -12.165], [-0.803, 2.161, -12.025], [-6.504, -0.998, -11.987], [-6.158, 2.726, -11.519], [-0.474, 6.902, -11.476], [-8.789, 0.031, -9.558], [-4.261, 0.109, -9.464], [-2.18, 3.849, -9.427], [-6.504, 3.7, -9.166], [-10.892, 3.766, -9.03], [-10.956, -1.092, -8.408], [-6.511, -1.149, -8.538], [-8.71, 2.401, -8.394], [-2.272, 6.212, -8.371], [-4.178, 2.568, -8.377], [-10.865, -1.255, -5.757], [-6.519, -1.255, -5.757], [-8.692, 2.509, -5.757], [-2.173, 6.273, -5.757], [-4.346, 2.509, -5.757], [-8.692, 0.0, -4.877], [-4.346, 0.0, -4.877], [-6.519, 3.764, -4.877], [0.0, 0.0, -4.877], [-2.173, 3.764, -4.877], [-8.692, 0.0, -2.212], [-4.346, 0.0, -2.212], [-6.519, 3.764, -2.212], [0.0, 0.0, -2.212], [-2.173, 3.764, -2.212], [-10.865, -1.255, -1.332], [-6.519, -1.255, -1.332], [-8.692, 2.509, -1.332], [-2.173, 6.273, -1.332], [-4.346, 2.509, -1.332], [-10.865, -1.255, 1.332], [-6.519, -1.255, 1.332], [-8.692, 2.509, 1.332], [-2.173, 6.273, 1.332], [-4.346, 2.509, 1.332], [-8.692, 0.0, 2.212], [-4.346, 0.0, 2.212], [-6.519, 3.764, 2.212], [0.0, 0.0, 2.212], [-2.173, 3.764, 2.212], [-8.692, 0.0, 4.877], [-4.346, 0.0, 4.877], [-6.519, 3.764, 4.877], [0.0, 0.0, 4.877], [-2.173, 3.764, 4.877], [-10.865, -1.255, 5.757], [-6.519, -1.255, 5.757], [-8.692, 2.509, 5.757], [-2.173, 6.273, 5.757], [-4.346, 2.509, 5.757], [-10.841, -1.199, 8.391], [-6.51, -1.247, 8.387], [-8.658, 2.512, 8.561], [-2.21, 6.286, 8.448], [-4.409, 2.579, 8.464], [-2.191, 3.749, 9.197], [-10.869, -3.702, 9.153], [-4.388, 0.059, 9.196], [-8.63, 0.024, 9.413], [-6.579, 3.884, 9.516], [-8.698, -1.779, 11.373], [-1.032, 3.49, 11.789], [-0.882, 7.109, 11.797], [-5.156, 0.413, 11.857], [-5.204, 4.095, 11.88], [-7.883, 2.283, 12.981], [-2.393, 6.045, 13.214], [-2.287, 2.224, 13.239], [-7.44, -1.522, 13.265], [-10.234, -1.353, 13.364], [-4.748, -1.501, 13.38], [-4.599, 2.242, 13.422], [-10.24, 2.286, 13.491], [-6.555, 0.475, 14.027], [-6.49, 4.035, 14.065], [-1.187, 0.421, 14.168], [-1.306, 4.211, 14.196], [-9.739, -3.308, 14.761], [-4.107, 4.157, 14.819], [-4.252, 0.372, 14.872], [-9.788, 0.383, 14.839], [-8.314, -1.505, 15.429], [-8.302, 2.267, 15.428], [-2.882, 6.081, 15.556], [-2.859, 2.23, 15.58], [-5.6, -1.511, 15.938], [-5.559, 2.281, 16.004], [-0.156, 2.282, 16.028], [-0.16, 6.033, 16.051], [-1.475, 0.398, 16.77], [-6.903, 0.389, 16.657], [-1.491, 4.154, 16.795], [-6.928, 4.152, 16.701], [-3.956, 0.382, 17.287], [-9.342, 0.394, 17.224], [-3.944, 4.164, 17.253], [-9.359, 4.149, 17.205], [-2.086, 6.048, 18.122], [-7.466, -1.48, 18.069], [-2.063, 2.264, 18.151], [-7.48, 2.262, 18.065], [-4.642, -1.499, 18.491], [-9.98, -1.494, 18.495], [-4.578, 2.279, 18.51], [-9.979, 2.273, 18.516], [-0.438, 0.388, 19.277], [-5.882, 0.409, 19.299], [-0.44, 4.158, 19.278], [-5.881, 4.138, 19.289], [-3.148, 0.386, 19.869], [-8.578, 0.387, 19.834], [-3.147, 4.16, 19.85], [-8.576, 4.157, 19.818], [-1.832, 6.036, 20.595], [-7.255, -1.491, 20.576], [-1.89, 2.273, 20.68], [-7.27, 2.27, 20.584], [-4.779, -1.492, 21.004], [-10.246, -1.491, 20.987], [-4.743, 2.27, 21.034], [-10.231, 2.268, 21.012], [-1.199, 0.376, 21.911], [-6.632, 0.398, 21.89], [-1.218, 4.167, 21.915], [-6.63, 4.143, 21.876], [-4.153, 0.389, 22.344], [-9.591, 0.38, 22.279], [-4.13, 4.155, 22.319], [-9.57, 4.162, 22.261], [-2.842, 6.043, 23.06], [-8.246, -1.488, 23.027], [-2.845, 2.267, 23.157], [-8.295, 2.268, 23.031], [-5.522, -1.495, 23.612], [-0.132, 2.283, 23.609], [-5.539, 2.276, 23.599], [-0.154, 6.031, 23.654], [-1.449, 0.437, 24.418], [-6.799, 0.395, 24.407], [-1.454, 4.116, 24.462], [-6.838, 4.142, 24.363], [-3.957, 0.4, 24.874], [-9.33, 0.301, 24.758], [-3.951, 4.145, 24.843], [-9.339, 4.237, 24.743], [-2.206, 6.059, 25.614], [-7.403, -1.503, 25.629], [-1.815, 2.254, 25.966], [-7.492, 2.268, 25.609], [-4.699, -1.5, 26.213], [-10.14, -1.497, 26.097], [-4.426, 2.274, 26.216], [-9.824, 2.272, 25.932]]}, "structure_relaxed_in_r2scan": {"lattice_angstrom": [[0.0, 7.528, 0.0], [-10.865, -3.764, 0.0], [-1.923, -1.892, 43.58]], "species": ["Ru", "Ru", "Ru", "Ru", "Ru", "Ru", "Ru", "Ru", "Si", "Si", "Si", "Si", "Ru", "Ru", "Ru", "Ru", "Ru", "Ru", "Si", "Ru", "Ru", "Si", "Si", "Si", "Se", "Se", "Cd", "Cd", "Se", "Se", "Cd", "Cd", "Se", "Se", "Se", "Se", "Se", "Cd", "Cd", "Cd", "Cd", "Cd", "Se", "Se", "Se", "Se", "Se", "Cd", "Cd", "Cd", "Cd", "Cd", "Se", "Se", "Se", "Se", "Se", "Cd", "Cd", "Cd", "Cd", "Cd", "Se", "Se", "Se", "Se", "Se", "Cd", "Cd", "Cd", "Cd", "Cd", "Se", "Se", "Se", "Se", "Se", "Cd", "Cd", "Cd", "Cd", "Cd", "Se", "Se", "Se", "Se", "Se", "Cd", "Cd", "Cd", "Cd", "Cd", "Se", "Se", "Se", "Se", "Se", "Se", "Si", "Si", "Si", "Ru", "Ru", "Ru", "Ru", "Ru", "Ru", "Ru", "Ru", "Si", "Si", "Si", "Si", "Ru", "Ru", "Ru", "Ru", "Ru", "Ru", "Ru", "Ru", "Si", "Si", "Si", "Si", "Ru", "Ru", "Ru", "Ru", "Ru", "Ru", "Ru", "Ru", "Si", "Si", "Si", "Si", "Ru", "Ru", "Ru", "Ru", "Ru", "Ru", "Ru", "Ru", "Si", "Si", "Si", "Si", "Ru", "Ru", "Ru", "Ru", "Ru", "Ru", "Ru", "Ru", "Si", "Si", "Si", "Si", "Ru", "Ru", "Ru", "Ru", "Ru", "Ru", "Ru", "Ru", "Si", "Si", "Si", "Si", "Ru", "Ru", "Ru", "Ru", "Ru", "Ru", "Ru", "Ru", "Si", "Si", "Si", "Si"], "cartesian_positions_angstrom": [[-9.327, 2.617, -16.659], [-3.949, 5.961, -16.681], [-9.333, -1.828, -16.657], [-3.912, 2.344, -16.648], [-6.649, 2.149, -16.322], [-1.189, 6.116, -16.155], [-6.673, -1.35, -16.3], [-1.203, 2.234, -16.061], [-10.751, -3.366, -15.508], [-5.382, 4.166, -15.642], [-5.272, 0.412, -15.381], [-0.27, 4.166, -15.017], [-8.762, 0.397, -15.267], [-7.816, 4.118, -14.744], [-2.806, 4.247, -14.71], [-3.043, 0.353, -14.782], [-5.015, 5.846, -14.074], [-10.096, 2.526, -13.934], [-7.536, -1.156, -14.057], [-9.97, -1.835, -13.978], [-5.102, 2.526, -13.977], [-7.409, 1.882, -14.089], [-2.11, 2.216, -13.852], [-1.718, 6.172, -13.867], [-8.789, 4.122, -12.534], [-3.867, 4.309, -12.551], [-4.108, 0.448, -12.223], [-9.558, 0.431, -12.163], [-0.759, 2.23, -12.008], [-6.497, -0.976, -12.027], [-6.219, 2.712, -11.532], [-0.527, 6.939, -11.548], [-8.79, 0.007, -9.509], [-4.272, 0.098, -9.471], [-2.196, 3.841, -9.385], [-6.518, 3.692, -9.159], [-10.91, 3.744, -9.071], [-10.971, -1.134, -8.424], [-6.506, -1.161, -8.569], [-8.73, 2.4, -8.398], [-2.285, 6.217, -8.373], [-4.202, 2.547, -8.383], [-10.865, -1.255, -5.757], [-6.519, -1.255, -5.757], [-8.692, 2.509, -5.757], [-2.173, 6.273, -5.757], [-4.346, 2.509, -5.757], [-8.692, 0.0, -4.877], [-4.346, 0.0, -4.877], [-6.519, 3.764, -4.877], [0.0, 0.0, -4.877], [-2.173, 3.764, -4.877], [-8.692, 0.0, -2.212], [-4.346, 0.0, -2.212], [-6.519, 3.764, -2.212], [0.0, 0.0, -2.212], [-2.173, 3.764, -2.212], [-10.865, -1.255, -1.332], [-6.519, -1.255, -1.332], [-8.692, 2.509, -1.332], [-2.173, 6.273, -1.332], [-4.346, 2.509, -1.332], [-10.865, -1.255, 1.332], [-6.519, -1.255, 1.332], [-8.692, 2.509, 1.332], [-2.173, 6.273, 1.332], [-4.346, 2.509, 1.332], [-8.692, 0.0, 2.212], [-4.346, 0.0, 2.212], [-6.519, 3.764, 2.212], [0.0, 0.0, 2.212], [-2.173, 3.764, 2.212], [-8.692, 0.0, 4.877], [-4.346, 0.0, 4.877], [-6.519, 3.764, 4.877], [0.0, 0.0, 4.877], [-2.173, 3.764, 4.877], [-10.865, -1.255, 5.757], [-6.519, -1.255, 5.757], [-8.692, 2.509, 5.757], [-2.173, 6.273, 5.757], [-4.346, 2.509, 5.757], [-10.884, -1.182, 8.372], [-6.506, -1.211, 8.371], [-8.672, 2.519, 8.545], [-2.217, 6.324, 8.442], [-4.422, 2.617, 8.443], [-2.216, 3.79, 9.223], [-10.86, -3.673, 9.197], [-4.394, 0.102, 9.246], [-8.666, 0.012, 9.373], [-6.602, 3.918, 9.523], [-8.738, -1.849, 11.288], [-1.024, 3.489, 11.81], [-0.9, 7.092, 11.81], [-5.072, 0.385, 11.906], [-5.29, 4.092, 11.908], [-7.839, 2.261, 13.065], [-2.385, 6.043, 13.264], [-2.309, 2.225, 13.285], [-7.603, -1.548, 13.269], [-10.195, -1.344, 13.341], [-4.736, -1.521, 13.396], [-4.606, 2.24, 13.431], [-10.215, 2.282, 13.474], [-6.616, 0.399, 14.04], [-6.494, 4.08, 14.067], [-1.169, 0.427, 14.17], [-1.319, 4.2, 14.208], [-9.746, -3.316, 14.783], [-4.078, 4.144, 14.815], [-4.347, 0.375, 14.902], [-9.839, 0.378, 14.888], [-8.338, -1.491, 15.483], [-8.321, 2.258, 15.472], [-2.9, 6.093, 15.562], [-2.865, 2.212, 15.592], [-5.606, -1.551, 15.962], [-5.575, 2.306, 16.012], [-0.168, 2.257, 16.08], [-0.17, 6.035, 16.068], [-1.497, 0.382, 16.789], [-6.861, 0.38, 16.622], [-1.485, 4.15, 16.806], [-6.917, 4.146, 16.78], [-3.959, 0.381, 17.289], [-9.324, 0.402, 17.252], [-3.919, 4.156, 17.25], [-9.329, 4.141, 17.214], [-2.114, 6.038, 18.141], [-7.463, -1.458, 18.086], [-2.108, 2.261, 18.163], [-7.494, 2.224, 18.072], [-4.666, -1.502, 18.475], [-9.966, -1.499, 18.492], [-4.631, 2.278, 18.489], [-10.022, 2.28, 18.499], [-0.413, 0.397, 19.272], [-5.846, 0.398, 19.322], [-0.408, 4.137, 19.265], [-5.848, 4.143, 19.294], [-3.113, 0.387, 19.873], [-8.54, 0.394, 19.851], [-3.115, 4.152, 19.847], [-8.533, 4.148, 19.814], [-1.867, 6.035, 20.634], [-7.276, -1.491, 20.6], [-1.898, 2.274, 20.69], [-7.262, 2.271, 20.599], [-4.792, -1.5, 21.007], [-10.251, -1.499, 20.986], [-4.758, 2.268, 21.03], [-10.257, 2.272, 20.978], [-1.159, 0.38, 21.902], [-6.593, 0.39, 21.896], [-1.184, 4.168, 21.907], [-6.597, 4.153, 21.88], [-4.131, 0.38, 22.334], [-9.571, 0.388, 22.239], [-4.101, 4.156, 22.304], [-9.526, 4.15, 22.218], [-2.864, 6.042, 23.067], [-8.277, -1.486, 23.017], [-2.857, 2.263, 23.1], [-8.299, 2.262, 23.004], [-5.53, -1.505, 23.631], [-0.14, 2.272, 23.588], [-5.541, 2.275, 23.578], [-0.175, 6.037, 23.65], [-1.429, 0.449, 24.413], [-6.74, 0.4, 24.424], [-1.416, 4.099, 24.437], [-6.804, 4.135, 24.376], [-3.905, 0.434, 24.874], [-9.296, 0.326, 24.717], [-3.883, 4.101, 24.837], [-9.304, 4.215, 24.706], [-2.195, 6.045, 25.586], [-7.423, -1.499, 25.61], [-1.778, 2.262, 26.002], [-7.495, 2.267, 25.59], [-4.679, -1.505, 26.154], [-10.119, -1.497, 26.014], [-4.36, 2.277, 26.279], [-9.807, 2.273, 25.915]]}}], "notes_on_the_results": {"notes": ["in cell 1 the two interfaces together are rich in the semiconductor's anions, as the search could choose among a face's endings and add atoms; a real contact with fewer to draw on could have another barrier", "at electron barriers under 0.16 eV the Fermi level is inside r²SCAN's own conduction band, whose electrons may hold the barrier up", "the search could add or remove atoms at the chemical potentials given, as if from a reservoir, and the interface energy includes what that gained; had the two crystals been their only source, with pure elements left over, the same cells would give 1.84 J/m², or less if those elements reacted in turn", "the calculated gap is 0.2 to 0.4 eV narrower than the measured one"]}, "run_times": ["structure search with the learned potential PET-MAD, 2 runs (127 to 185 atoms): 622 to 890 s each on 16 vCPUs (Intel Xeon).", "r²SCAN relaxation in our DFT code (185 atoms): 697 s on 16 vCPUs (AMD EPYC).", "r²SCAN single point in our DFT code (185 atoms): 1,238 s on 60 vCPUs (Intel Xeon)."]}